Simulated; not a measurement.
{"formula": "Na6Ge2S7", "space_group": "C2/c", "property": "spin–orbit splittings at the band edges", "method": {"name": "r²SCAN with spin–orbit coupling", "program": "dft", "known_error": "In our tests on 11 semiconductors with no atom heavier than tellurium, r²SCAN's split-off energies were typically 5% under the measured ones (in Carrier and Wei, arXiv:cond-mat/0403409), while its gaps are usually too narrow, and its spin splittings have had only one test against measurement (Sakano et al., arXiv:1205.3005)."}, "notes": ["The bands, and so the gap, were made self-consistent with spin–orbit coupling, with no atom moved.", "The crystal has an inversion, which with time reversal keeps every level twofold, so no band's spins are split.", "Coordinates of k are in the reciprocal axes of the conventional cell.", "The remaining notes are on the crystal's structure and ground state.", "The gap in r²SCAN is typically 20 to 30% too narrow, by our tests."], "values": {"r²SCAN_gap_without_the_coupling_eV": 3.06, "r²SCAN_gap_with_the_coupling_eV": 3.06, "valence_top_at": "near k = (0, 0.5, 0)", "conduction_bottom_at": "Γ", "valence_spin_splitting_meV": 0, "valence_spin_splitting_coefficient_α_eV_Å": 0, "conduction_spin_splitting_meV": 0, "conduction_spin_splitting_coefficient_α_eV_Å": 0}, "structure": {"cell": {"a": 9.084, "b": 10.458, "c": 15.064, "beta": 105}, "sites": [["Na", "4a", 0, 0, 0], ["Na", "4e", 0, 0.078, 0.25], ["Na", "8f", 0.1156, 0.3541, 0.5743], ["Na", "8f", 0.2287, 0.222, 0.8616], ["Ge", "8f", 0.1569, 0.4183, 0.3612], ["S", "4e", 0, 0.5379, 0.25], ["S", "8f", 0.0519, 0.2423, 0.3947], ["S", "8f", 0.1318, 0.1248, 0.679], ["S", "8f", 0.1969, 0.4372, 0.9727]], "relaxed_in": "r²SCAN", "starting_structure": "a measured one from the Crystallography Open Database"}, "ground_state": {"method": "r²SCAN", "program": "dft", "energy_above_hull_meV_per_atom": 0, "magnetic_order": "none"}, "notes_on_the_results": {"notes": ["Without the coupling, neither edge is a threefold level that lies clear of the other bands, so no split-off energy is given."]}, "run_times": {"this_property": ["r²SCAN+SOC single point with band energies (30 atoms, 18 k-points, with a search for the band edges over many further k-points): 31 s on 16 vCPUs (AMD EPYC)."]}}